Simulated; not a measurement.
{"formula": "Mo2Cr4Ge3C3", "space_group": "C2/c", "property": "orbital make-up of the electronic states", "method": {"name": "r²SCAN, with Löwdin's projections of the states", "program": "our DFT code", "known_error": "In our tests on 61 crystals, our DFT code and VASP agreed within 0.05 eV on a centre and 1 point on a share nine times in ten, but another choice of orbitals often changes a share by 10 to 60% of itself, and typically moves a centre by 0.1 eV, or by 0.3 for an early metal's d and 0.7 for a metal's p."}, "notes": ["Our DFT code projects the states on free atoms' orbitals, made orthogonal by Löwdin's method, and our own script averages over energy, so counts and shares are approximate.", "A shell's centre is the mean energy of the middle 80% of its filled states, over all its element's atoms, and its marks are the means around their 10% and 90% points. Its count includes its share of the bonds, so a formally empty shell has one too.", "Energies are from the Fermi level, and states are counted down to −17 eV. A shell may have gaps between its marks, so its centre is a mean and needn't be a level. Weight in a distant band can pull a mark far out, and the centre too.", "Densities of states are of both spins, and are converged to about 5%, except beside narrow peaks and in dips. Those at the Fermi level are averaged over about 0.1 eV, so beside a steep edge they take in its tail.", "The rest of the states lies in shells that aren't named, such as most elements' outer s, or in no orbital, as between the atoms. Most metals' empty p shells aren't projected on, so their neighbours' counts and shares take in part of that weight.", "The remaining notes are on the crystal's structure and ground state.", "r²SCAN puts the magnetic metals Cr, Fe and Co too low in energy beside many of their compounds, so one that has been made can seem unstable, most of all where that element is among its competing phases.", "r²SCAN can give a metal moments that are too large, or that the real one lacks, and can choose the wrong order."], "caution": "The crystal's structure or ground state is in some doubt; see the notes after the results.", "values": {"filled_shells": {"Mo 4d": {"electrons_per_atom": 5.2, "centre_eV": -3.7, "lower_mark_eV": null, "upper_mark_eV": -0.6}, "Cr 3d": {"electrons_per_atom": 5.0, "centre_eV": -2.54, "lower_mark_eV": -6.1, "upper_mark_eV": -0.5}, "Ge 4s": {"electrons_per_atom": 1.4, "centre_eV": -9.08, "lower_mark_eV": -11.6, "upper_mark_eV": -4.4}, "Ge 4p": {"electrons_per_atom": 2.8, "centre_eV": -3.86, "lower_mark_eV": null, "upper_mark_eV": -1.3}, "C 2p": {"electrons_per_atom": 3.2, "centre_eV": -4.79, "lower_mark_eV": -6.5, "upper_mark_eV": -2.3}}, "states_at_the_fermi_level_per_eV_per_atom": 0.56, "mean_states_per_eV_per_atom_in_ranges_from_the_fermi_level": {"−1.5 to 0 eV": 0.62, "−0.3 to 0 eV": 0.54, "0 to 0.3 eV": 0.51, "0 to 1.5 eV": 0.51}, "shares_at_the_fermi_level_percent": {"Cr 3d": 54, "Mo 4d": 26, "Ge 4p": 11, "C 2p": 5, "Ge 4s": 1, "the rest": 3}, "states_at_the_fermi_level_per_eV_per_atom_of_its_element": {"Mo 4d": 0.87, "Cr 3d": 0.91, "Ge 4s": 0.031, "Ge 4p": 0.24, "C 2p": 0.12}}, "structure": {"cell": {"a": 9.067, "b": 5.266, "c": 12.822, "beta": 103.38}, "sites": [["Mo", "8f", 0.0597, 0.0856, 0.9163], ["Cr", "8f", 0.1134, 0.4194, 0.0927], ["Cr", "8f", 0.2188, 0.4141, 0.4069], ["Ge", "4e", 0, 0.5847, 0.25], ["Ge", "8f", 0.1649, 0.0829, 0.251], ["C", "4c", 0.25, 0.25, 0], ["C", "8f", 0.0862, 0.2575, 0.5001]], "relaxed_in": "r²SCAN", "starting_structure": "a calculated one from the Open Quantum Materials Database"}, "ground_state": {"method": "r²SCAN", "program": "our DFT code", "energy_above_hull_meV_per_atom": 41, "magnetic_order": "antiferromagnetic"}, "notes_on_the_results": {"notes": ["Part of Mo 4d lies far down, among the s bands, which pull its lower mark down to −8.6 eV, so that isn't given as a value.", "Part of Ge 4p lies far down, among the s bands, which pull its lower mark down to −8.4 eV, so that isn't given as a value.", "Within 1.5 eV of the Fermi level the density of states, per eV and atom and averaged over about 0.1 eV, is highest (0.74) at −0.50 eV. Within 1.5 eV of the Fermi level it is lowest (0.44) at +1.25 eV.", "The remaining notes are on the crystal's structure and ground state.", "Against the structure on which the magnetic orders were first compared, the lowest one's relaxation strains the crystal by up to 2.4% and shifts atoms by up to 0.13 Å."]}, "run_times": {"this_property": ["Our DFT code, r²SCAN single point with density of states (24 atoms, 192 k-points, 1,350-point k-mesh for the density of states, spin-polarised): 17 min on 16 vCPUs (Intel Xeon)."]}}